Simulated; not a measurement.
{"material": "amorphous Si₃N₄", "defect": "F in place of N", "method": "These results are calculated by density functional theory, in the hybrid HSE06 unless a key names another functional. The film is modelled by 6 periodic cells, with no surface, which were chosen from 32 for a low energy, a wide gap and few dangling bonds. First learned NEP potentials quenched them from the melt at about 20 K/ps and a chosen density, with springs against gas molecules, and the learned PET-MAD-S 1.6 annealed those. r²SCAN then aged each by keeping whichever of over 100 local disturbances lowered it, and r²SCAN+rVV10 relaxed it to zero stress. Plain r²SCAN then relaxed its atoms once more. Each site is a random N atom of a cell. The film only relaxes about the defect, and isn't melted or annealed with it, so an impurity that was there during growth may be bonded otherwise. Our plane-wave PAW DFT code relaxed each charge at fixed volume and spin, first in r²SCAN (500 eV) from distorted starts and from the neighbouring charges' structures, and then in HSE06 (450 eV) from the best of those, at Γ. Spin–orbit coupling and zero-point motion are left out. Charged cells have Kumagai and Oba's correction, and vertical levels that of Gake et al., both in our own code, with the film's dielectric constants from perturbation theory in r²SCAN, at Γ in one to three of its cells.", "known_error": "In our tests, mostly on vacancies, H and main-group guests in oxides and nitrides, a site's thermodynamic level in HSE06 moved by 0.05 eV in VASP at the same structures (root mean square), by 0.2 in a cell four times as large, and by 0.2 with 60% more starts, which moved a mean of six sites by 0.1. Most hardly moved, and a few by 1 eV or more. Those starts moved HSE06's vertical levels by 0.4 eV, and formation energies in both HSE06 and r²SCAN by 0.2, apart from two sites in Si₃N₄. Where we compared them, HSE06's gaps of such cells lay from about 1.5 eV under measured ones (SiO₂ and AlN) to about 1 over (Nb₂O₅), so whether a level near an edge is in a real film's gap isn't settled.", "check_against_measurements": "We found no measured level of an identified defect in an amorphous nitride. In HSE06, eleven vertical levels in amorphous oxides were 0.9 eV from measured absorption, photoemission and detrapping energies (root mean square), which misses our bar of 0.6, though an absorption also has the attraction that these leave out. The error in a change was 1.2 eV, against 2.1 for predicting none. HSE06's thermodynamic levels in two silicate glasses failed against redox potentials in melts: under 80% of pairs were in order, and changes were worse than predicting none. A melt compensates each charge and these cells don't, and the errors follow the defect's charge, by about 1 eV for each unit.", "warnings": ["Some of these results are doubtful; see the notes after them."], "definitions": "A level is the Fermi level at which two relaxed charges are equal in energy, whatever barrier lies between them. A vertical level keeps the atoms of its first charge, and has no attraction between electron and hole. Each method's edges are its own highest filled and lowest empty levels of the same cell with nothing added. They can be tail states, and they and the film's own traps can lie on the miscoordinated atoms that a fast quench leaves. U is the level at which a charge gains an electron less that at which it loses one. It is given only at sites where every carrier is on or beside the defect, so its mean needn't be the difference of the mean levels. A carrier counts as spread if under about half of it lies in a sphere of 15 atoms' volume. So small a cell can't hold a shallow, hydrogen-like state. A state with no unpaired electron is spin-restricted. Each method has its own state of each charge, which is the lowest that it found, except that one with a spread carrier has to be 0.7 eV lower to count, and one with a carrier trapped elsewhere 0.5 eV. Charges that weren't tried can be lower, as the film itself can trap further carriers. A bond is any contact within 0.45 Å of the covalent radii's sum that no third atom bridges at over 80°. Formation energies have the Fermi level at the method's own valence edge, and exchange atoms with F₂ molecules and N₂ molecules. They leave out what the glass itself gained, where undoing the defect shows a gain. An atom's spin or share is that in its Voronoi cell.", "charges_tried": ["+2", "+1", "0", "−1"], "site": "4 of 6", "place_angstrom": [1.02, 7.09, 6.51], "bonds_of_the_N_that_was_there_in_r2scan": "Si at 1.75, Si at 1.75, Si at 1.80 Å", "the_host_cells_atoms_by_number_of_bonds_in_r2scan": {"N": {"2": 3, "3": 56, "4": 5}, "Si": {"4": 46, "5": 2}}, "structure_before_relaxing_made_from_the_r2scan_host": {"lattice_angstrom": [[10.895, -0.11, -0.23], [-0.111, 10.593, 0.037], [-0.231, 0.037, 10.568]], "positions_angstrom": {"N1": [8.18, 4.23, 0.93], "N2": [6.52, 0.1, 9.46], "N3": [7.82, 9.2, 4.79], "N4": [3.16, 2.53, 0.58], "N5": [0.16, 4.86, 8.09], "N6": [5.73, 0.32, 6.84], "N7": [5.23, 3.56, 2.25], "N8": [5.9, 0.13, 4.06], "N9": [1.57, 10.33, 7.78], "N10": [7.11, 6.58, 0.59], "N11": [5.29, 4.15, 7.15], "N12": [2.09, 9.65, 10.44], "N13": [7.27, 9.54, 2.02], "N14": [4.32, 7.58, 6.56], "N15": [3.23, 3.65, 5.17], "N16": [2.48, 4.24, 2.72], "N17": [7.47, 2.34, 8.16], "N18": [1.25, 0.19, 2.22], "N19": [9.86, 2.35, 6.88], "N20": [9.54, 6.27, 9.98], "N21": [8.59, 1.46, 0.4], "N22": [4.88, 6.47, 9.06], "N23": [9.58, 3.28, 4.01], "N24": [4.81, 5.26, 4.49], "N25": [6.9, 1.74, 2.34], "N26": [1.92, 1.7, 6.45], "N27": [6.91, 8.38, 7.76], "N28": [8.71, 10.39, 7.96], "N29": [4.51, 9.2, 8.72], "N30": [4.66, 8.19, 0.63], "N31": [4.71, 6.1, 1.79], "N32": [8.92, 7.16, 2.11], "N33": [7.29, 5.13, 8.63], "N34": [2.18, 9.92, 4.8], "N35": [9.76, 3.53, 9.56], "N36": [10.87, 2.75, 1.55], "N37": [7.17, 5.26, 3.31], "N38": [8.37, 8.78, 10.25], "N39": [5.85, 2.62, 10.38], "N40": [7.79, 4.11, 5.99], "N41": [1.22, 1.8, 4.05], "N42": [1.27, 2.48, 8.97], "N43": [5.33, 8.03, 3.6], "N44": [9.33, 7.93, 6.5], "N45": [3.6, 4.05, 9.38], "N46": [-0.28, 8.82, 8.97], "N47": [2.66, 8.55, 2.48], "N48": [1.31, 4.8, 0.21], "N49": [10.42, 10.21, 5.78], "N50": [2.99, 6.85, 4.39], "N51": [9.47, 0.51, 3.03], "N52": [5.72, 2.46, 4.88], "N53": [2.82, 5.52, 7.28], "N54": [0.02, 5.5, 2.73], "N55": [2.38, 7.81, 8.79], "N56": [3.78, 1.49, 3.0], "N57": [8.13, 1.24, 5.53], "N58": [3.88, 1.31, 8.79], "N59": [9.49, 5.95, 4.81], "N60": [0.95, 4.51, 5.32], "N61": [0.29, 7.95, 4.06], "N62": [0.25, 8.2, 1.18], "N63": [6.75, 6.78, 5.57], "Si64": [7.53, 9.54, 8.91], "Si65": [2.08, 3.61, 10.06], "Si66": [6.29, 0.96, 5.51], "Si67": [5.5, 5.11, 2.94], "Si68": [5.27, 7.87, 7.98], "Si69": [10.62, 7.15, 2.35], "Si70": [8.03, 5.71, 1.96], "Si71": [4.94, 7.01, 5.02], "Si72": [5.34, 6.65, 0.23], "Si73": [1.35, 0.1, 6.06], "Si74": [7.65, 8.09, 6.18], "Si75": [7.79, 5.53, 4.99], "Si76": [4.2, 5.05, 8.19], "Si77": [5.13, 0.16, 8.33], "Si78": [10.46, 7.28, 5.35], "Si79": [6.63, 3.06, 1.33], "Si80": [-0.21, 3.17, 8.38], "Si81": [4.85, 3.74, 5.55], "Si82": [8.1, 0.59, 1.91], "Si83": [1.75, 2.88, 5.28], "Si84": [2.38, 0.58, 3.5], "Si85": [2.02, 8.28, 4.08], "Si86": [7.11, 1.65, 9.69], "Si87": [3.44, 8.7, 9.91], "Si88": [10.62, 5.05, 9.49], "Si89": [6.99, 3.97, 7.55], "Si90": [8.9, 2.9, 5.45], "Si91": [9.89, 9.35, 7.28], "Si92": [9.53, 2.9, 0.5], "Si93": [7.93, 5.56, 10.0], "Si94": [7.91, 8.21, 1.15], "Si95": [9.12, -0.08, 4.68], "Si96": [0.98, 4.37, 1.87], "Si97": [1.35, 9.15, 8.96], "Si98": [4.19, 7.75, 2.26], "Si99": [2.68, 7.22, 7.19], "Si100": [3.54, 2.98, 2.14], "Si101": [11.0, 1.32, 2.58], "Si102": [2.93, 5.1, 4.26], "Si103": [5.48, 1.63, 3.37], "Si104": [6.51, 9.3, 3.63], "Si105": [1.56, 9.36, 1.39], "Si106": [1.18, 5.39, 6.84], "Si107": [2.27, 1.35, 8.1], "Si108": [10.42, 4.69, 4.07], "Si109": [8.53, 1.32, 7.27], "Si110": [9.9, 7.98, 10.1], "Si111": [4.21, 2.55, 9.93], "F112": [1.02, 7.09, 6.51]}}, "gap_in_hse06_ev": 4.14, "gap_in_r2scan_ev": 3.26, "levels": [{"charges": "+2/+1", "above_valence_edge_in_hse06_ev": 1.8, "below_conduction_edge_in_hse06_ev": 2.33, "above_valence_edge_in_r2scan_ev": 1.11, "notes_on_hse06": ["Here a carrier lies mainly on the film's atoms beyond the defect's first neighbours at charge +1, in a trap that the film has anyway or that the defect made."]}, {"charges": "+1/0", "above_valence_edge_in_hse06_ev": 0.56, "below_conduction_edge_in_hse06_ev": 3.58, "above_valence_edge_in_r2scan_ev": 0.09, "notes_on_hse06": ["Here a carrier lies mainly on the film's atoms beyond the defect's first neighbours at charge +1, in a trap that the film has anyway or that the defect made."]}, {"charges": "0/−1", "above_valence_edge_in_hse06_ev": 2.82, "below_conduction_edge_in_hse06_ev": 1.32, "above_valence_edge_in_r2scan_ev": 2.16, "notes_on_hse06": ["Here a carrier lies mainly on the film's atoms beyond the defect's first neighbours at charge −1, in a trap that the film has anyway or that the defect made."]}, {"charges": "+2/0", "above_valence_edge_in_hse06_ev": 1.18, "below_conduction_edge_in_hse06_ev": 2.96, "above_valence_edge_in_r2scan_ev": 0.6}], "states_in_hse06": [{"charge": "+2", "unpaired_electrons": 0, "lowest_of_the_charges_tried_at_fermi_levels": "below 1.18 eV", "formation_energy_in_hse06_ev": -3.97, "formation_energy_in_r2scan_ev": -2.77, "correction_included_in_hse06_ev": 0.67, "bonds_of_the_added_F": "Si at 1.71, Si at 1.73 Å", "unpaired_electrons_tried_in_either_method": [0], "starts": {"HSE06": 1, "r²SCAN": 10}, "largest_force_ev_per_angstrom": 0.027, "relaxed_positions_of_atoms_that_moved_over_0.15_angstrom": {"N5": [0.24, 5.01, 8.3], "N12": [2.13, 9.28, 10.35], "N14": [4.66, 7.57, 6.47], "N29": [4.36, 9.18, 8.63], "N30": [4.89, 8.35, 0.76], "N50": [2.63, 6.9, 4.82], "N53": [2.89, 5.51, 7.15], "N55": [1.94, 7.65, 7.78], "N59": [9.39, 5.88, 4.59], "N60": [1.0, 4.42, 4.97], "N63": [6.97, 6.74, 5.57], "Si71": [5.37, 6.95, 5.02], "Si75": [7.79, 5.4, 4.9], "Si78": [10.17, 7.25, 5.14], "Si87": [3.75, 9.08, 10.15], "Si88": [10.57, 5.05, 9.68], "Si97": [1.45, 8.99, 8.73], "Si99": [3.06, 7.11, 6.49], "Si102": [2.59, 5.02, 4.39], "Si106": [1.36, 6.01, 7.64], "F112": [0.46, 6.5, 6.25]}}, {"charge": "+1", "unpaired_electrons": 1, "carriers": "some trapped elsewhere in the film", "formation_energy_in_hse06_ev": -2.16, "formation_energy_in_r2scan_ev": -1.66, "correction_included_in_hse06_ev": 0.4, "bonds_of_the_added_F": "Si at 1.71, Si at 1.73 Å", "atoms_with_most_spin": [{"atom": "Si87", "spin": 0.63, "from_the_added_atom_angstrom": 6.1, "bonds": "N at 1.70, N at 1.73, N at 1.74 Å"}], "other_minima": [{"uncorrected_energy_over_this_in_hse06_ev": 0.52, "unpaired_electrons": 1, "carriers": "on or beside the defect"}, {"uncorrected_energy_over_this_in_hse06_ev": 0.69, "unpaired_electrons": 1, "carriers": "on or beside the defect"}, {"uncorrected_energy_over_this_in_hse06_ev": 1.22, "unpaired_electrons": 1, "carriers": "on or beside the defect"}], "unpaired_electrons_tried_in_either_method": [1], "starts": {"HSE06": 4, "r²SCAN": 21}, "largest_force_ev_per_angstrom": 0.027, "relaxed_positions_of_atoms_that_moved_over_0.15_angstrom": {"N5": [0.25, 5.02, 8.31], "N12": [2.15, 9.26, 10.37], "N14": [4.65, 7.6, 6.48], "N29": [4.34, 9.22, 8.71], "N30": [4.88, 8.32, 0.75], "N50": [2.63, 6.89, 4.83], "N53": [2.89, 5.5, 7.15], "N55": [1.94, 7.65, 7.77], "N59": [9.39, 5.88, 4.6], "N60": [1.0, 4.42, 4.97], "N63": [6.96, 6.74, 5.58], "Si71": [5.36, 6.96, 5.04], "Si75": [7.78, 5.41, 4.91], "Si78": [10.16, 7.25, 5.15], "Si87": [3.87, 9.52, 10.34], "Si88": [10.57, 5.05, 9.68], "Si97": [1.52, 8.99, 8.79], "Si99": [3.06, 7.12, 6.5], "Si102": [2.6, 5.02, 4.4], "Si105": [1.58, 9.21, 1.35], "Si106": [1.37, 6.02, 7.65], "F112": [0.45, 6.5, 6.26]}}, {"charge": "0", "unpaired_electrons": 0, "carriers": "on or beside the defect", "lowest_of_the_charges_tried_at_fermi_levels": "above 1.18 eV and below 2.82 eV", "formation_energy_in_hse06_ev": -1.6, "formation_energy_in_r2scan_ev": -1.57, "bonds_of_the_added_F": "Si at 1.63 Å", "shortest_new_or_shortened_unbridged_contacts_between_the_films_cations": ["Si78–Si106 at 2.42 Å"], "unpaired_electrons_tried_in_either_method": [0, 2], "starts": {"HSE06": 1, "r²SCAN": 29}, "largest_force_ev_per_angstrom": 0.025, "relaxed_positions_of_atoms_that_moved_over_0.15_angstrom": {"N14": [4.49, 7.56, 6.61], "N53": [2.68, 5.7, 7.21], "N59": [9.4, 5.87, 4.7], "N61": [0.35, 7.81, 4.17], "Si78": [10.46, 7.01, 5.43], "Si99": [2.92, 7.37, 7.31], "Si106": [0.99, 5.49, 6.74], "F112": [1.81, 8.16, 6.42]}}, {"charge": "−1", "unpaired_electrons": 1, "carriers": "some trapped elsewhere in the film", "lowest_of_the_charges_tried_at_fermi_levels": "above 2.82 eV", "formation_energy_in_hse06_ev": 1.22, "formation_energy_in_r2scan_ev": 0.59, "correction_included_in_hse06_ev": 0.19, "bonds_of_the_added_F": "Si at 1.62 Å", "shortest_new_or_shortened_unbridged_contacts_between_the_films_cations": ["Si78–Si106 at 2.43 Å"], "atoms_with_most_spin": [{"atom": "Si79", "spin": 0.46, "from_the_added_atom_angstrom": 8.5, "bonds": "N at 1.70, N at 1.71, N at 1.76 Å"}, {"atom": "N1", "spin": 0.14, "from_the_added_atom_angstrom": 7.7, "bonds": "Si at 1.72, Si at 1.78, Si at 1.80 Å"}], "unpaired_electrons_tried_in_either_method": [1], "starts": {"HSE06": 2, "r²SCAN": 24}, "largest_force_ev_per_angstrom": 0.021, "relaxed_positions_of_atoms_that_moved_over_0.15_angstrom": {"N1": [8.57, 4.47, 0.81], "N7": [5.05, 3.41, 2.44], "N14": [4.51, 7.56, 6.6], "N20": [9.6, 6.36, 9.82], "N45": [3.48, 4.03, 9.25], "N53": [2.7, 5.7, 7.19], "N61": [0.34, 7.82, 4.17], "Si68": [5.41, 7.84, 8.05], "Si78": [10.46, 7.02, 5.42], "Si79": [6.42, 3.08, 1.39], "Si99": [2.94, 7.36, 7.3], "Si106": [1.01, 5.49, 6.72], "F112": [1.83, 8.14, 6.4]}}], "notes_on_the_results": {"warnings": ["In Si₃N₄, in both HSE06 and r²SCAN, a longer search lowered a few sites of defects in place of N by 2 eV or more, as the network rebonded about them, so these formation energies are the least settled."]}}